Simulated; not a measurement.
{"formula": "EuCdBi2", "space_group": "I4/mmm", "property": "Mössbauer parameters", "of": {"nucleus": "151Eu"}, "method": {"name": "r²SCAN+rVV10", "program": "dft", "known_error": "In our tests its isomer shifts missed 26 measured ones by 1.3 mm/s on average, of a range of 14."}, "notes": ["The parameters are for atoms at rest. Velocities are for the γ ray of 21.54 keV. The coupling is eQVzz, for the ground level's tabulated quadrupole moment Q of +903 mb (Stone, IAEA, INDC(NDS)-0833, 2021).", "The isomer shift is against EuF₃, from the density at the nucleus by a straight line that is fitted to the measured shifts of 26 sites. It spreads the shifts of Eu(II) about half as widely again as they are measured. For Eu(III) it has held only in oxides and a fluoride. Beside Cl and Br, r²SCAN left that ion partly divalent, and its shift 4 mm/s too low. We haven't compared this nucleus's calculated couplings with measured ones.", "Spin–orbit coupling is left out, which can move the gradients at and beside Eu and Bi. In our tests it moved some heavy elements' by next to nothing, and Bi's in Bi₂Se₃ by over half.", "The gradients are those of the magnetic state, whose order, uneven filling of the orbitals or slight distortion can give a site a gradient or an asymmetry that the structure's symmetry forbids.", "In a metal, Eu that is really trivalent or of intermediate valence can come out too nearly divalent, with a shift that is several mm/s too low.", "The remaining notes are on the crystal's structure and ground state.", "r²SCAN can make the volume of a compound of divalent Eu 5% too small."], "caution": "The crystal's structure or ground state is in some doubt; see the notes after the results.", "structure": {"cell": {"a": 4.61, "c": 21.955}, "sites": [["Eu", "4e", 0, 0, 0.1155], ["Cd", "4d", 0, 0.5, 0.25], ["Bi", "4c", 0, 0.5, 0], ["Bi", "4e", 0, 0, 0.3417]], "relaxed_in": "r²SCAN+rVV10", "starting_structure": "a calculated one, made by putting other elements into a structure from the Materials Project or the Crystallography Open Database and relaxing it with the learned potential PET-OMat"}, "values": {"sites": {"Eu": {"isomer_shift_mm_per_s": -11.0, "quadrupole_coupling_mm_per_s": 3.54, "Vzz_1e21_V_per_m2": 2.81, "asymmetry": 0, "Vzz_axis": "along c"}}}, "ground_state": {"method": "r²SCAN+rVV10", "program": "dft", "energy_above_hull_meV_per_atom": 0, "magnetic_order": "antiferromagnetic"}, "notes_on_the_results": {"notes": ["No hyperfine field is given, since in our tests at Eu and Gd its contact part was 3 to 8 times the whole measured field.", "The remaining notes are on the crystal's structure and ground state.", "r²SCAN puts europium's filled 4f states too high, which often closes a gap. In that functional the crystal's electrons nearly fill whole bands, so the real one may well be a semiconductor.", "r²SCAN+rVV10 can choose the wrong magnetic order in a metal."]}, "run_times": {"this_property": ["r²SCAN+rVV10 single point with electric field gradients, 2 runs (16 atoms, spin-polarised): 51 s (256 k-points) and 3.3 min (392 k-points) on 16 vCPUs (Intel Xeon)."]}}